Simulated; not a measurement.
{"formula": "Sb5O7I", "space_group": "P2_1/c", "property": "an insulator's band gap by Slater's half-occupation idea, a semilocal stand-in for GW", "method": {"name": "the DFT-1/2 method, starting from the crystal as relaxed in r²SCAN+rVV10", "program": "VASP 6.6.1; Quantum ESPRESSO 7.5 for the free atoms' tabulated potentials", "run_in": "PBEsol-1/2", "in_general": "Ferreira, Marques and Teles's method (2008) adds to PBEsol the change in an atom's potential on losing half an electron, cut off to give the widest gap. It is self-consistent, without spin–orbit coupling. Against Tran and Blaha's measured gaps (2017), ours average 0.3 eV too wide for 32 semiconductors (at worst 1.0), and too narrow for five wide-gap oxides (0.5), seven wide-gap halides (1.0), and copper(I) oxide and halides (0.9). Quantum ESPRESSO's atomic code gives that change in the potential, and VASP the levels. Our own scripts trim the change, add it to the PAW data, choose the shells and radii, and find the band edges.", "caveats": ["Its base functional and its rule for d shells were kept here partly because the alternatives overshot measured gaps further, and this crystal may have been among those compared."]}, "structure": {"cell": {"a": 6.77, "b": 12.652, "c": 13.475, "beta": 121.19}, "sites": [["Sb", "4e", 0.0424, 0.2363, 0.0963], ["Sb", "4e", 0.3268, 0.241, 0.4332], ["Sb", "4e", 0.3263, 0.5506, 0.0814], ["Sb", "4e", 0.3308, 0.548, 0.5721], ["Sb", "4e", 0.3441, 0.7438, 0.2581], ["O", "4e", 0.0189, 0.6116, 0.5025], ["O", "4e", 0.102, 0.6709, 0.0418], ["O", "4e", 0.3383, 0.2479, 0.5869], ["O", "4e", 0.3964, 0.6681, 0.4948], ["O", "4e", 0.4578, 0.633, 0.7147], ["O", "4e", 0.4754, 0.6164, 0.004], ["O", "4e", 0.4804, 0.1383, 0.2766], ["I", "4e", 0.0318, 0.0051, 0.7446]], "relaxed_in": "r²SCAN+rVV10", "starting_structure": "a measured one from the Crystallography Open Database"}, "values": {"band_gap_in_PBEsol-1/2_in_eV": 4.13, "excess_of_the_least_direct_gap_over_the_band_gap_in_PBEsol-1/2_in_eV": 0.04}, "notes_on_the_results": {"notes": ["Band gap in PBEsol-1/2, by VASP, on the structure that r²SCAN+rVV10 gave: 4.13 eV, indirect, from a point near k = (0.03, 0.06, 0.38) to Γ. At their nearest, the two edges' k-points lie 0.23 Å⁻¹ apart. The least direct gap is 4.17 eV, at Γ. Here k is in the reciprocal axes of the conventional cell.", "In plain PBEsol, the valence top's projection on the atoms' orbitals is 64% I p, 17% O p and 11% Sb s. O 2p and Sb 5s each held at least a quarter of the top at a later stage, once another shell had been corrected. Half an electron was taken from each of I 5p, O 2p and Sb 5s.", "The radii were scanned on a coarser k-mesh, where plain PBEsol gives a gap of 2.60 eV. Each shell was scanned with the other kept shells corrected. With I 5p's potential cut off at 2.13, 2.49 and 2.91 Å, the gap is 3.92, 4.11 and 4.06 eV, against 2.69 without it, so 2.60 Å was taken, at the peak of a curve through those. With O 2p's potential cut off at 1.15, 1.35 and 1.58 Å, the gap is 4.07, 4.12 and 3.96 eV, against 3.18 without it, so 1.30 Å was taken, at the peak of a curve through those. With Sb 5s's potential cut off at 0.89, 1.04 and 1.22 Å, the gap is 4.11, 4.17 and 4.12 eV, against 4.02 without it, so 1.05 Å was taken, at the peak of a curve through those.", "With the correction, the projection is 38% O p, 25% I p, 23% Sb s and 12% Sb p at the valence top, and 61% Sb p and 17% O p at the conduction bottom.", "Band gap in r²SCAN+rVV10 itself, by our DFT code in the ground state: 2.98 eV, direct, at Γ."]}, "run_times": {"this_calculation": ["VASP, PBEsol-1/2 ground state and band-edge search, with the coarser runs that choose the correction (52 atoms, 12 k-points): 5.2 h on 16 vCPUs (AMD EPYC)."]}}